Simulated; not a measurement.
{"formula": "YTaO4", "space_group": "P2/c", "property": "relaxed structure and ground state", "method": {"name": "LDA", "program": "dft", "in_general": "The crystal is relaxed with density functional theory in a plane-wave PAW code, using LDA, the local density approximation, with spin. DFT starts from a learned potential's guess (PET-MAD or PET-OMat) where that lies near the starting structure, and from the starting structure too where the guess goes far. A few collinear magnetic orders are tried wherever a moment survives, and the relaxation keeps the starting symmetry unless such an order lowers it. All this is at 0 K, for perfectly ordered crystals, without zero-point energy, spin–orbit coupling, a Hubbard U or long-range dispersion forces.", "caveats": ["Its PAW files were made for PBE, and in tests two programs' LDA formation energies typically differed by 0.01 eV per atom, and by 0.02 in oxides."]}, "structure": {"cell": {"a": 5.062, "b": 5.348, "c": 5.24, "beta": 96.6}, "sites": [["Y", "2e", 0, 0.2358, 0.25], ["Ta", "2f", 0.5, 0.697, 0.25], ["O", "4g", 0.2507, 0.0769, 0.5974], ["O", "4g", 0.2657, 0.4417, 0.9883]], "relaxed_in": "LDA", "starting_structure": "a measured one from the Crystallography Open Database", "before_relaxation": {"space_group": "P2/c", "cell": {"a": 5.111, "b": 5.451, "c": 5.298, "beta": 96.45}, "sites": [["Y", "2e", 0, 0.2342, 0.25], ["Ta", "2f", 0.5, 0.6944, 0.25], ["O", "4g", 0.252, 0.084, 0.602], ["O", "4g", 0.268, 0.434, 0.989]]}}, "values": {"volume_Å3_per_atom": 11.74, "density_g_per_cm3": 7.87, "formation_energy_eV_per_atom": -3.631, "band_gap_eV": 4.0, "least_direct_gap_eV": 4.43, "magnetic_order": "none"}, "measured": ["Measured at an unlisted temperature: a = 5.111 Å, b = 5.451 Å, c = 5.298 Å and β = 96.45° (Brixner and Chen, Journal of the Electrochemical Society 130, 2435, 1983; COD 1535553). The relaxed volume is 3.9% smaller. In the measured cell, the relaxed fractional coordinates put every atom within 0.05 Å of its measured place."], "notes_on_the_results": {"notes": ["Relaxed YTaO₄: space group P2/c, 12 atoms in the primitive cell, 11.74 Å³ per atom, 7.87 g/cm³", "Neighbours: Y has 8 O at 2.26 to 2.44 Å. Ta has 6 O (2 at 1.86, 2 at 1.96 and 2 at 2.19 Å). O1 has 1 Ta at 1.86 Å and 2 Y at 2.26 and 2.30 Å. O2 has 2 Ta at 1.96 and 2.19 Å and 2 Y at 2.31 and 2.44 Å. The shortest Ta–Ta distance is 3.36 Å, Y–Ta 3.45 Å and Y–Y 3.64 Å.", "Formation energy: −3.631 eV per atom, from hcp Y (space group P6_3/mmc), bcc Ta (space group Im-3m) and O₂ molecules.", "Magnetism: no moments survive from a start with parallel spins.", "Band gap (LDA): 4.00 eV, indirect, from Γ to a point near k = (0.35, 0.5, 0.35). The least direct gap is 4.43 eV, at a point near k = (0, 0.07, 0). Here k is in the reciprocal axes of the conventional cell."]}, "run_times": {"this_calculation": ["LDA single point, 2 runs (12 atoms): 7 s (72 k-points, spin-polarised) and 20 s (280 k-points) on 4 vCPUs.", "LDA relaxation (12 atoms, 72 k-points, 7 steps): 15 s on 4 vCPUs (AMD EPYC).", "LDA single point with band energies, 3 runs (12 atoms, 72 k-points): from 10 s (bands at 54 k-points) to 15 s (bands at 45 k-points) on 4 vCPUs, summing to 40 s.", "Together these used 5.5 vCPU-minutes."]}}